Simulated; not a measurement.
{"material": "amorphous Ta₀.₉Si₀.₁O₂.₄₅ on InGaAs₂", "family": "amorphous insulators on silicon, germanium and other cubic channels", "design": {"channel": "InGaAs2", "host": "Ta", "guest": "Si", "share": 0.1, "nitrogen": 0}, "what": "one periodic stack of amorphous Ta₀.₉Si₀.₁O₂.₄₅ and InGaAs₂(001), with two interfaces", "formula": "Ga24In24Ta36As40O110Si4", "method": "A stack is periodic, with two abrupt interfaces on InGaAs₂(001), and has no native oxide, interlayer, hydrogen or fixed charge. Both of the channel's faces end in Ga and In. The insulator has just enough extra anions to take the electrons of the faces' cut bonds. The channel is an unstrained, ordered cell of eight atoms, and not a random alloy. The insulator was melted and quenched between the faces by the learned potential PET-MAD, with every mass set to 25 u, under restraints that keep the channel whole, its back bonds free of anions, the anions apart and the film unpolarised. Then r²SCAN relaxed it for up to about eight steps at one k-point, with the channel's inner planes held, and lined up the two sides by the potentials at their atoms. The insulator's edges are medians over 6 cells of the glass alone, which PET-MAD quenched and r²SCAN relaxed. They are from PBE0 with 1/ε∞ of exact exchange, in one snapshot of PET-MAD's zero-point and 300 K vibrations. The channel's edges are HSE06's at r²SCAN's lattice, with the valence edge raised as spin–orbit coupling raises r²SCAN's. The code is our DFT code, but for the channel's lattice and spin–orbit shift and the glass's ε∞, which are VASP's.", "check_against_measurements": {"summary": "This method failed its check, against internal photoemission from one group on 12 channels and photoemission from seven groups on silicon. Between channels, a change in the insulator's conduction edge over the channel's valence edge was 0.68 eV off (root mean square), where 0.5 was allowed and predicting no change gives 0.70. A change of insulator was 0.69 eV off for electrons, against 0.64, and 0.87 for holes, against 0.92. Without silica, both were about twice as far off as predicting no change. Against internal photoemission, the conduction edges of insulators other than silica lay 0.5 eV too low on silicon, on average, and 0.5 eV too high on germanium. Barriers for holes were 0.7 eV too high on average, and Al₂O₃'s and HfO₂'s on silicon 0.9 to 2.3 eV too high. Nine of the alloy channels weren't compared, SiGe among them. The channel's gap, which the barrier for electrons subtracts, is unchecked, as are the density, the permittivity and the bonds.", "properties": {}}, "caveats": ["The potential feels no long-range field, and it sets where the ions near the interface end up, and so the interface's dipole. Melting eight pairs again in r²SCAN moved their mean barriers by up to 0.7 eV, and the standard errors leave that out.", "A stack has a gap if r²SCAN gives it over 0.3 eV at its one k-point. The others are averaged in, and the mean is unsound if they are the majority.", "By our own rule, a cell is partly crystallised if its cations' strongest Bragg peak is over half a perfect crystal's. Glassy ones have 0.15 to 0.4 of it, and some lie between.", "The hybrid's gaps of these glasses can miss those of real films by about 2 eV either way. Silica's is 9.9 eV against a measured 8.9 (Afanas'ev and Stesmans, 2000)."], "this_stack": {"electron_barrier_ev": 1.974, "hole_barrier_ev": 3.293, "r2scan_gap_at_one_k_point_ev": 1.472}, "mean_of_all_stacks": {"electron_barrier_ev": 1.94, "hole_barrier_ev": 3.328, "percent_with_a_gap": 100.0}, "partly_crystallised": false, "strongest_bragg_peak_of_the_cations": 0.237, "mean_atom_of_the_channel_faces": {"bonds_to_insulator_anions": 2.25, "bonds_to_insulator_cations": 0.125, "bonds_along_the_face": 0.0, "share_with_under_four_bonds": 0.0}, "largest_force_left_ev_angstrom": 0.125, "quench_ps": 13.8, "structure_from_learned_potential": {"lattice_angstrom": [[11.782, 0.0, 0.0], [0.0, 11.782, 0.0], [0.0, 0.0, 33.496]], "sites_fractional": [["Ga", 0.9642, 0.9641, 0.4501], ["In", 0.2806, 0.2927, 0.4503], ["Ga", 0.9843, 0.4848, 0.4404], ["In", 0.2643, 0.7671, 0.4366], ["Ga", 0.4556, 0.9585, 0.4501], ["In", 0.7685, 0.2769, 0.4342], ["Ga", 0.4964, 0.4962, 0.4247], ["In", 0.7509, 0.759, 0.4428], ["As", 0.1152, 0.3667, 0.4004], ["As", 0.3837, 0.1322, 0.4012], ["As", 0.1028, 0.8774, 0.398], ["As", 0.3806, 0.631, 0.3899], ["As", 0.624, 0.3765, 0.3865], ["As", 0.8838, 0.1154, 0.4016], ["As", 0.6037, 0.8759, 0.3996], ["As", 0.8865, 0.6309, 0.3984], ["Ga", 0.0012, 0.2432, 0.3542], ["In", 0.2493, 0.0078, 0.3558], ["Ga", 0.0012, 0.7514, 0.3525], ["In", 0.241, 0.4934, 0.3518], ["Ga", 0.4948, 0.2422, 0.3519], ["In", 0.7443, 0.9991, 0.3542], ["Ga", 0.5045, 0.7539, 0.3503], ["In", 0.7603, 0.5114, 0.3499], ["As", 0.1151, 0.125, 0.3078], ["As", 0.385, 0.375, 0.3078], ["As", 0.1151, 0.625, 0.3078], ["As", 0.385, 0.875, 0.3078], ["As", 0.6151, 0.125, 0.3078], ["As", 0.885, 0.375, 0.3078], ["As", 0.6151, 0.625, 0.3078], ["As", 0.885, 0.875, 0.3078], ["Ga", 0.0, 0.0, 0.2638], ["In", 0.25, 0.25, 0.2638], ["Ga", 0.0, 0.5, 0.2638], ["In", 0.25, 0.75, 0.2638], ["Ga", 0.5, 0.0, 0.2638], ["In", 0.75, 0.25, 0.2638], ["Ga", 0.5, 0.5, 0.2638], ["In", 0.75, 0.75, 0.2638], ["As", 0.1151, 0.375, 0.2198], ["As", 0.385, 0.125, 0.2198], ["As", 0.1151, 0.875, 0.2198], ["As", 0.385, 0.625, 0.2198], ["As", 0.6151, 0.375, 0.2198], ["As", 0.885, 0.125, 0.2198], ["As", 0.6151, 0.875, 0.2198], ["As", 0.885, 0.625, 0.2198], ["Ga", 0.0, 0.25, 0.1759], ["In", 0.25, 0.0, 0.1759], ["Ga", 0.0, 0.75, 0.1759], ["In", 0.25, 0.5, 0.1759], ["Ga", 0.5, 0.25, 0.1759], ["In", 0.75, 0.0, 0.1759], ["Ga", 0.5, 0.75, 0.1759], ["In", 0.75, 0.5, 0.1759], ["As", 0.1151, 0.125, 0.1319], ["As", 0.385, 0.375, 0.1319], ["As", 0.1151, 0.625, 0.1319], ["As", 0.385, 0.875, 0.1319], ["As", 0.6151, 0.125, 0.1319], ["As", 0.885, 0.375, 0.1319], ["As", 0.6151, 0.625, 0.1319], ["As", 0.885, 0.875, 0.1319], ["Ga", 0.999, 0.0002, 0.088], ["In", 0.2464, 0.2561, 0.0899], ["Ga", 0.0035, 0.4915, 0.0887], ["In", 0.2583, 0.7451, 0.0869], ["Ga", 0.5023, 0.9953, 0.0905], ["In", 0.7541, 0.2499, 0.0864], ["Ga", 0.4962, 0.5015, 0.0862], ["In", 0.754, 0.7461, 0.0895], ["As", 0.125, 0.3796, 0.0422], ["As", 0.3828, 0.1232, 0.0521], ["As", 0.1164, 0.8741, 0.046], ["As", 0.3991, 0.6345, 0.0401], ["As", 0.6144, 0.3732, 0.042], ["As", 0.8901, 0.1235, 0.0416], ["As", 0.6238, 0.8768, 0.0474], ["As", 0.8838, 0.613, 0.0476], ["Ga", 0.0299, 0.2343, 0.0015], ["In", 0.2442, 0.0133, 0.0067], ["Ga", 0.0161, 0.7233, 0.0081], ["In", 0.2352, 0.5382, 0.0003], ["Ga", 0.5076, 0.2226, 0.0068], ["In", 0.7301, 0.0154, 0.9994], ["Ga", 0.5407, 0.7643, 0.9919], ["In", 0.7334, 0.5207, 0.0007], ["O", 0.4416, 0.8334, 0.808], ["O", 0.8679, 0.2691, 0.8069], ["Ta", 0.1347, 0.5283, 0.7822], ["Ta", 0.501, 0.6834, 0.5038], ["Ta", 0.0956, 0.7689, 0.5754], ["O", 0.494, 0.045, 0.4952], ["O", 0.8291, 0.58, 0.8479], ["Ta", 0.1939, 0.557, 0.504], ["O", 0.2937, 0.7831, 0.8569], ["Ta", 0.8824, 0.2455, 0.586], ["O", 0.2583, 0.0364, 0.8897], ["O", 0.9929, 0.1307, 0.5947], ["O", 0.017, 0.5078, 0.4948], ["O", 0.695, 0.4414, 0.5272], ["Ta", 0.5835, 0.5013, 0.7686], ["O", 0.0789, 0.9486, 0.9361], ["O", 0.5005, 0.419, 0.7208], ["O", 0.9773, 0.0408, 0.7953], ["O", 0.1927, 0.97, 0.8211], ["Ta", 0.3406, 0.9424, 0.8501], ["O", 0.8633, 0.9928, 0.6361], ["Si", 0.5266, 0.1019, 0.7943], ["Ta", 0.567, 0.3765, 0.5002], ["O", 0.7941, 0.4698, 0.9462], ["O", 0.2989, 0.2532, 0.8017], ["O", 0.5352, 0.4716, 0.9273], ["Ta", 0.5058, 0.0074, 0.9374], ["O", 0.0759, 0.6761, 0.7855], ["O", 0.4467, 0.7401, 0.6307], ["O", 0.6243, 0.8707, 0.6129], ["O", 0.1537, 0.8546, 0.5253], ["O", 0.105, 0.2811, 0.6878], ["O", 0.2516, 0.8848, 0.7532], ["O", 0.9158, 0.7908, 0.9722], ["O", 0.2817, 0.6105, 0.7972], ["O", 0.2954, 0.031, 0.5494], ["O", 0.0905, 0.5172, 0.726], ["O", 0.0575, 0.0419, 0.4854], ["O", 0.1756, 0.4493, 0.8336], ["O", 0.3679, 0.3354, 0.8745], ["O", 0.8568, 0.8727, 0.4756], ["Ta", 0.1191, 0.9788, 0.7726], ["O", 0.6789, 0.7009, 0.8929], ["Ta", 0.589, 0.8306, 0.774], ["O", 0.4843, 0.2798, 0.6467], ["O", 0.0048, 0.1039, 0.886], ["O", 0.7627, 0.9371, 0.5592], ["Ta", 0.3802, 0.3124, 0.7586], ["O", 0.4529, 0.7248, 0.9449], ["O", 0.6789, 0.5402, 0.7227], ["Ta", 0.7694, 0.6542, 0.7029], ["O", 0.585, 0.1067, 0.9817], ["O", 0.5985, 0.8935, 0.9577], ["O", 0.53, 0.6457, 0.7849], ["O", 0.6027, 0.069, 0.6453], ["O", 0.0809, 0.0572, 0.6618], ["O", 0.025, 0.8649, 0.7507], ["O", 0.8503, 0.4142, 0.4618], ["Ta", 0.9645, 0.5294, 0.6253], ["O", 0.4835, 0.8392, 0.7269], ["O", 0.8863, 0.7714, 0.8053], ["O", 0.7473, 0.159, 0.5905], ["O", 0.2276, 0.4069, 0.4955], ["O", 0.1633, 0.094, 0.7384], ["Ta", 0.7923, 0.7334, 0.8505], ["O", 0.8845, 0.8237, 0.8845], ["O", 0.2495, 0.7928, 0.5951], ["O", 0.8924, 0.3155, 0.5381], ["Ta", 0.6837, 0.1935, 0.8735], ["O", 0.321, 0.4762, 0.667], ["O", 0.2856, 0.167, 0.6366], ["Ta", 0.3872, 0.6873, 0.8267], ["O", 0.604, 0.1782, 0.8233], ["O", 0.2879, 0.9462, 0.4611], ["Ta", 0.1373, 0.1023, 0.9167], ["Ta", 0.4091, 0.1343, 0.5286], ["O", 0.691, 0.7117, 0.6595], ["Ta", 0.4722, 0.4285, 0.664], ["Ta", 0.1838, 0.4204, 0.6945], ["Ta", 0.8532, 0.3444, 0.9221], ["O", 0.7552, 0.2211, 0.9275], ["O", 0.2542, 0.4319, 0.7529], ["O", 0.9835, 0.4685, 0.797], ["Si", 0.0003, 0.0187, 0.6244], ["O", 0.6706, 0.8018, 0.8222], ["O", 0.2904, 0.4711, 0.9458], ["Ta", 0.4023, 0.3827, 0.9263], ["O", 0.8283, 0.002, 0.9478], ["Ta", 0.8555, 0.4246, 0.8272], ["Ta", 0.9301, 0.8953, 0.9326], ["Ta", 0.7207, 0.0027, 0.6099], ["Ta", 0.5547, 0.6337, 0.9184], ["O", 0.0251, 0.6763, 0.617], ["Ta", 0.4472, 0.1092, 0.6348], ["O", 0.4179, 0.0533, 0.8189], ["O", 0.0909, 0.2252, 0.8278], ["O", 0.646, 0.2612, 0.4788], ["O", 0.0995, 0.4721, 0.6481], ["O", 0.9095, 0.524, 0.5708], ["O", 0.6329, 0.6431, 0.9734], ["O", 0.2786, 0.8186, 0.6717], ["O", 0.4701, 0.4119, 0.7931], ["O", 0.9041, 0.3589, 0.6225], ["O", 0.7101, 0.456, 0.7963], ["O", 0.5535, 0.5345, 0.6356], ["O", 0.4372, 0.8002, 0.4706], ["O", 0.8616, 0.5638, 0.6657], ["O", 0.6515, 0.7677, 0.4982], ["O", 0.2815, 0.1649, 0.4943], ["O", 0.1636, 0.6354, 0.4573], ["O", 0.6978, 0.7691, 0.7396], ["Si", 0.9698, 0.7492, 0.7681], ["O", 0.4633, 0.6146, 0.869], ["O", 0.5618, 0.1274, 0.9024], ["O", 0.9403, 0.3799, 0.8747], ["O", 0.0535, 0.9117, 0.6029], ["O", 0.3542, 0.0564, 0.6962], ["O", 0.4421, 0.3815, 0.4582], ["O", 0.3681, 0.0028, 0.9629], ["O", 0.8031, 0.1012, 0.8574], ["O", 0.3061, 0.2804, 0.7076], ["O", 0.5959, 0.9916, 0.7766], ["O", 0.8211, 0.6361, 0.5035], ["O", 0.3943, 0.9546, 0.6277], ["Ta", 0.7973, 0.7906, 0.5336], ["O", 0.7322, 0.7092, 0.5762], ["O", 0.9059, 0.6868, 0.7318], ["Ta", 0.3481, 0.903, 0.7117], ["O", 0.5606, 0.5507, 0.4757], ["Ta", 0.8587, 0.4875, 0.5184], ["O", 0.4765, 0.124, 0.5815], ["O", 0.1425, 0.6247, 0.5521], ["O", 0.14, 0.1379, 0.9746], ["O", 0.7317, 0.3478, 0.8678], ["O", 0.9655, 0.2959, 0.957], ["Ta", 0.1986, 0.9919, 0.5048], ["Si", 0.3416, 0.8266, 0.6273], ["O", 0.1175, 0.6461, 0.9806], ["O", 0.4675, 0.2929, 0.5322], ["O", 0.4552, 0.9296, 0.8894], ["O", 0.9484, 0.7807, 0.5483], ["Ta", 0.2004, 0.1505, 0.6834], ["O", 0.5207, 0.6838, 0.5587], ["O", 0.177, 0.2528, 0.9011], ["Ta", 0.5971, 0.7115, 0.6118], ["Ta", 0.9477, 0.1509, 0.8323], ["Ta", 0.2192, 0.3065, 0.8478], ["O", 0.3507, 0.6144, 0.507], ["O", 0.4805, 0.1841, 0.7586], ["O", 0.4222, 0.269, 0.9632]]}, "structure_after_r2scan": {"lattice_angstrom": [[11.782, 0.0, 0.0], [0.0, 11.782, 0.0], [0.0, 0.0, 33.496]], "sites_fractional": [["Ga", 0.9697, 0.9644, 0.4474], ["In", 0.2841, 0.2853, 0.4503], ["Ga", 0.9887, 0.4839, 0.4378], ["In", 0.2672, 0.7634, 0.436], ["Ga", 0.4585, 0.959, 0.4482], ["In", 0.7703, 0.2748, 0.433], ["Ga", 0.4989, 0.4896, 0.4242], ["In", 0.7524, 0.759, 0.4381], ["As", 0.1176, 0.3611, 0.3998], ["As", 0.3872, 0.1308, 0.4009], ["As", 0.1061, 0.8737, 0.397], ["As", 0.3835, 0.6274, 0.3896], ["As", 0.6255, 0.3727, 0.3854], ["As", 0.8879, 0.1157, 0.4004], ["As", 0.6043, 0.877, 0.3973], ["As", 0.8901, 0.6303, 0.3968], ["Ga", 0.0014, 0.2443, 0.3532], ["In", 0.2497, 0.0073, 0.3556], ["Ga", 0.002, 0.7514, 0.3513], ["In", 0.2406, 0.4923, 0.3522], ["Ga", 0.4949, 0.2417, 0.3511], ["In", 0.7464, 0.0005, 0.3536], ["Ga", 0.5042, 0.7524, 0.3497], ["In", 0.76, 0.5114, 0.3497], ["As", 0.1151, 0.125, 0.3078], ["As", 0.385, 0.375, 0.3078], ["As", 0.1151, 0.625, 0.3078], ["As", 0.385, 0.875, 0.3078], ["As", 0.6151, 0.125, 0.3078], ["As", 0.885, 0.375, 0.3078], ["As", 0.6151, 0.625, 0.3078], ["As", 0.885, 0.875, 0.3078], ["Ga", 0.0, 0.0, 0.2638], ["In", 0.25, 0.25, 0.2638], ["Ga", 0.0, 0.5, 0.2638], ["In", 0.25, 0.75, 0.2638], ["Ga", 0.5, 0.0, 0.2638], ["In", 0.75, 0.25, 0.2638], ["Ga", 0.5, 0.5, 0.2638], ["In", 0.75, 0.75, 0.2638], ["As", 0.1151, 0.375, 0.2198], ["As", 0.385, 0.125, 0.2198], ["As", 0.1151, 0.875, 0.2198], ["As", 0.385, 0.625, 0.2198], ["As", 0.6151, 0.375, 0.2198], ["As", 0.885, 0.125, 0.2198], ["As", 0.6151, 0.875, 0.2198], ["As", 0.885, 0.625, 0.2198], ["Ga", 0.0, 0.25, 0.1759], ["In", 0.25, 0.0, 0.1759], ["Ga", 0.0, 0.75, 0.1759], ["In", 0.25, 0.5, 0.1759], ["Ga", 0.5, 0.25, 0.1759], ["In", 0.75, 0.0, 0.1759], ["Ga", 0.5, 0.75, 0.1759], ["In", 0.75, 0.5, 0.1759], ["As", 0.1151, 0.125, 0.1319], ["As", 0.385, 0.375, 0.1319], ["As", 0.1151, 0.625, 0.1319], ["As", 0.385, 0.875, 0.1319], ["As", 0.6151, 0.125, 0.1319], ["As", 0.885, 0.375, 0.1319], ["As", 0.6151, 0.625, 0.1319], ["As", 0.885, 0.875, 0.1319], ["Ga", 0.9976, 0.0012, 0.0876], ["In", 0.2451, 0.2574, 0.0895], ["Ga", 0.0024, 0.4927, 0.0882], ["In", 0.2559, 0.7479, 0.0863], ["Ga", 0.5022, 0.9954, 0.09], ["In", 0.752, 0.2519, 0.0863], ["Ga", 0.496, 0.5024, 0.086], ["In", 0.7524, 0.7482, 0.0889], ["As", 0.1239, 0.3818, 0.041], ["As", 0.3807, 0.1224, 0.0514], ["As", 0.1128, 0.8755, 0.0443], ["As", 0.3966, 0.635, 0.039], ["As", 0.6124, 0.3752, 0.0408], ["As", 0.8874, 0.1252, 0.0408], ["As", 0.6196, 0.8762, 0.0455], ["As", 0.882, 0.6139, 0.0465], ["Ga", 0.0254, 0.2383, 0.0005], ["In", 0.2381, 0.0194, 0.0052], ["Ga", 0.0141, 0.7237, 0.0063], ["In", 0.2328, 0.5397, 0.998], ["Ga", 0.5023, 0.2257, 0.006], ["In", 0.7246, 0.0209, 0.9991], ["Ga", 0.5295, 0.7618, 0.9906], ["In", 0.7304, 0.5247, 0.999], ["O", 0.4389, 0.8303, 0.8053], ["O", 0.8694, 0.2708, 0.8045], ["Ta", 0.132, 0.5287, 0.7788], ["Ta", 0.5061, 0.6799, 0.4987], ["Ta", 0.1003, 0.7664, 0.5704], ["O", 0.4966, 0.0378, 0.4954], ["O", 0.8244, 0.5786, 0.8473], ["Ta", 0.1972, 0.5522, 0.5006], ["O", 0.2923, 0.7783, 0.8543], ["Ta", 0.8871, 0.2466, 0.5829], ["O", 0.2412, 0.0294, 0.8824], ["O", 0.9978, 0.1319, 0.5912], ["O", 0.021, 0.5038, 0.4923], ["O", 0.6996, 0.4371, 0.5245], ["Ta", 0.5826, 0.4991, 0.7661], ["O", 0.0692, 0.952, 0.9348], ["O", 0.5007, 0.4095, 0.7203], ["O", 0.9811, 0.0444, 0.7933], ["O", 0.1973, 0.9562, 0.8116], ["Ta", 0.3362, 0.9383, 0.8471], ["O", 0.8679, 0.9926, 0.6316], ["Si", 0.5241, 0.0994, 0.7924], ["Ta", 0.5695, 0.367, 0.5002], ["O", 0.7851, 0.4714, 0.9437], ["O", 0.2986, 0.2517, 0.8003], ["O", 0.5319, 0.4716, 0.9263], ["Ta", 0.494, 0.0141, 0.9361], ["O", 0.0747, 0.6778, 0.7793], ["O", 0.4538, 0.7127, 0.6226], ["O", 0.6123, 0.8793, 0.6006], ["O", 0.1618, 0.8451, 0.5202], ["O", 0.1109, 0.2789, 0.6804], ["O", 0.2345, 0.8866, 0.738], ["O", 0.9125, 0.7864, 0.9697], ["O", 0.2796, 0.6093, 0.7931], ["O", 0.2944, 0.0198, 0.5484], ["O", 0.088, 0.5138, 0.7233], ["O", 0.0596, 0.0387, 0.4845], ["O", 0.1754, 0.4494, 0.8308], ["O", 0.3683, 0.3389, 0.8724], ["O", 0.8585, 0.8729, 0.4718], ["Ta", 0.1157, 0.9763, 0.7658], ["O", 0.6734, 0.7036, 0.8904], ["Ta", 0.5851, 0.8296, 0.7711], ["O", 0.4889, 0.2485, 0.6482], ["O", 0.0011, 0.1146, 0.8858], ["O", 0.7729, 0.9378, 0.5554], ["Ta", 0.3793, 0.3111, 0.757], ["O", 0.4432, 0.7162, 0.9426], ["O", 0.6726, 0.5429, 0.7192], ["Ta", 0.7621, 0.6563, 0.6987], ["O", 0.5769, 0.108, 0.9803], ["O", 0.5724, 0.8929, 0.9573], ["O", 0.5287, 0.6439, 0.7817], ["O", 0.6111, 0.0497, 0.6451], ["O", 0.0851, 0.0512, 0.6579], ["O", 0.0089, 0.8674, 0.7472], ["O", 0.8529, 0.4138, 0.4588], ["Ta", 0.9629, 0.5325, 0.622], ["O", 0.4746, 0.8333, 0.7257], ["O", 0.8826, 0.7622, 0.8026], ["O", 0.7485, 0.1601, 0.5876], ["O", 0.2323, 0.4018, 0.4945], ["O", 0.1599, 0.0997, 0.7345], ["Ta", 0.7884, 0.7331, 0.8488], ["O", 0.8804, 0.8253, 0.8819], ["O", 0.2526, 0.7858, 0.5924], ["O", 0.8992, 0.3136, 0.535], ["Ta", 0.683, 0.1918, 0.8714], ["O", 0.3186, 0.4709, 0.6635], ["O", 0.2903, 0.1506, 0.6322], ["Ta", 0.3857, 0.6834, 0.8238], ["O", 0.604, 0.1742, 0.8209], ["O", 0.2909, 0.9457, 0.4584], ["Ta", 0.1343, 0.1018, 0.9152], ["Ta", 0.4126, 0.1227, 0.5302], ["O", 0.6867, 0.7175, 0.6539], ["Ta", 0.4647, 0.4012, 0.6643], ["Ta", 0.1838, 0.4193, 0.6909], ["Ta", 0.8488, 0.347, 0.9206], ["O", 0.7536, 0.221, 0.9254], ["O", 0.2499, 0.4255, 0.75], ["O", 0.9811, 0.4724, 0.7953], ["Si", 0.0057, 0.0176, 0.6196], ["O", 0.669, 0.8007, 0.8187], ["O", 0.2858, 0.475, 0.9429], ["Ta", 0.3979, 0.3846, 0.9249], ["O", 0.8148, 0.9952, 0.9467], ["Ta", 0.8544, 0.426, 0.826], ["Ta", 0.922, 0.8939, 0.9313], ["Ta", 0.7267, 0.008, 0.605], ["Ta", 0.5508, 0.6328, 0.9169], ["O", 0.0248, 0.6781, 0.6122], ["Ta", 0.4518, 0.0914, 0.6379], ["O", 0.416, 0.0503, 0.8168], ["O", 0.0909, 0.2271, 0.8271], ["O", 0.6487, 0.2539, 0.4777], ["O", 0.0969, 0.4767, 0.6457], ["O", 0.9108, 0.5232, 0.5674], ["O", 0.6298, 0.6472, 0.9713], ["O", 0.288, 0.7662, 0.6706], ["O", 0.4671, 0.4121, 0.7912], ["O", 0.9074, 0.3601, 0.619], ["O", 0.7103, 0.4557, 0.7933], ["O", 0.555, 0.4896, 0.6369], ["O", 0.4424, 0.7999, 0.467], ["O", 0.8557, 0.5688, 0.6606], ["O", 0.6578, 0.7667, 0.4937], ["O", 0.2866, 0.1586, 0.4952], ["O", 0.1658, 0.6279, 0.4534], ["O", 0.692, 0.7726, 0.7347], ["Si", 0.9631, 0.7474, 0.7642], ["O", 0.4625, 0.6128, 0.8662], ["O", 0.5606, 0.1257, 0.8999], ["O", 0.9382, 0.3825, 0.8732], ["O", 0.057, 0.9121, 0.5965], ["O", 0.357, 0.0533, 0.6939], ["O", 0.4465, 0.3751, 0.4588], ["O", 0.3484, 0.0239, 0.9563], ["O", 0.8022, 0.1001, 0.8551], ["O", 0.3109, 0.2795, 0.7034], ["O", 0.5925, 0.9898, 0.7734], ["O", 0.8267, 0.6352, 0.4993], ["O", 0.392, 0.9216, 0.6388], ["Ta", 0.8057, 0.7942, 0.5272], ["O", 0.7431, 0.713, 0.5713], ["O", 0.8975, 0.6834, 0.7283], ["Ta", 0.348, 0.8887, 0.7011], ["O", 0.5668, 0.5452, 0.4732], ["Ta", 0.8605, 0.4872, 0.5148], ["O", 0.4754, 0.0925, 0.5833], ["O", 0.1478, 0.6204, 0.5488], ["O", 0.1324, 0.1414, 0.9733], ["O", 0.7303, 0.347, 0.8654], ["O", 0.9593, 0.3037, 0.9568], ["Ta", 0.2023, 0.9883, 0.5023], ["Si", 0.3443, 0.7921, 0.6266], ["O", 0.1162, 0.6486, 0.9782], ["O", 0.4771, 0.2788, 0.5338], ["O", 0.4453, 0.9333, 0.8879], ["O", 0.9561, 0.7783, 0.5418], ["Ta", 0.2044, 0.1466, 0.6796], ["O", 0.5311, 0.6777, 0.5526], ["O", 0.1819, 0.2508, 0.8998], ["Ta", 0.6073, 0.7264, 0.6036], ["Ta", 0.9478, 0.1529, 0.8303], ["Ta", 0.2201, 0.308, 0.8463], ["O", 0.354, 0.6128, 0.5016], ["O", 0.4783, 0.1826, 0.7569], ["O", 0.4174, 0.2732, 0.9625]]}, "definitions": "The barrier for holes is the channel's valence edge less the insulator's, and that for electrons is the insulator's conduction edge less the channel's. By our own rule, the glass's valence edge passes over one filled level for every 20 anions, which in oxides usually puts it 0.2 to 0.7 eV under the highest, and with nitrogen can put it further. Its conduction edge passes over up to as many empty levels that are spread over fewer than ten atoms.", "run_times": ["r²SCAN and HSE06 on the channel's crystal in our DFT code (8 atoms): 279 s on 16 vCPUs (AMD EPYC).", "melt, quench and vibrations of the glass with PET-MAD, 6 runs (100 atoms): 1,555 to 1,980 s each on 4 vCPUs (AMD EPYC).", "r²SCAN relaxation of the glass in our DFT code, 6 runs (100 atoms): 198 to 371 s each on 16 vCPUs (AMD EPYC, Intel Xeon).", "levels of the glass in our DFT code, once with HSE06 and twice with dielectric-dependent PBE0, 6 runs (100 atoms): 230 to 503 s each on 16 vCPUs (AMD EPYC, Intel Xeon).", "melt and quench of the insulator on the channel with PET-MAD, 10 runs (238 atoms): 548 to 1,627 s each on 16 vCPUs (AMD EPYC, Intel Xeon).", "r²SCAN relaxation of the stack in our DFT code, 10 runs (238 atoms): 249 to 848 s each on 16 vCPUs (AMD EPYC, Intel Xeon)."]}